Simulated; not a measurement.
{"material": "amorphous Sb₃₉Ge₂₂Se₃₉", "nominal_atomic_percent": {"Ge": 22.0, "Sb": 39.0, "Se": 39.0}, "how_its_cells_were_made": "A learned potential (a NEP) cooled 6 melts of about 100 atoms (starting temperature 1200 K) at 0.7 K/ps, under 0.3 GPa, and another, PET-MAD, annealed them. VASP, in r²SCAN+rVV10 without spin, then relaxed each glass's atoms and volume at 0 K. The melts were cooled under a load, which was chosen to bring six trial glasses near their measured densities. So fast a quench leaves more disorder than a real glass has, and the composition may really crystallise or unmix.", "cell": "Number 1 of 6. One cell's values scatter about the glass's.", "atoms_in_the_cell": {"Ge": 22, "Sb": 38, "Se": 38}, "structure": {"method": "A learned potential's quench, last relaxed in r²SCAN+rVV10 by our DFT code.", "cubic_cell_side_angstrom": 14.233, "positions_angstrom": {"Ge": [[9.57, 11.99, 8.95], [2.17, 4.03, 11.16], [5.78, 11.24, 1.69], [7.84, 3.41, 14.01], [8.69, 10.0, 3.47], [1.97, 5.3, 0.37], [8.03, 5.31, 1.43], [5.41, 0.13, 14.2], [6.46, 8.68, 9.57], [10.98, 5.23, 13.76], [9.25, 0.7, 4.62], [1.83, 9.9, 11.13], [4.93, 11.19, 12.39], [12.92, 0.76, 1.8], [13.31, 11.79, 9.98], [8.92, 6.73, 11.42], [7.96, 0.2, 6.68], [3.34, 9.83, 7.63], [11.04, 13.73, 7.94], [12.71, 4.75, 6.79], [4.6, 3.92, 3.11], [13.58, 2.65, 12.08]], "Sb": [[10.25, 12.2, 0.91], [7.88, 13.03, 10.77], [12.46, 2.26, 5.82], [8.1, 0.7, 0.11], [6.76, 4.7, 6.72], [11.41, 13.26, 5.27], [5.48, 6.38, 10.58], [12.22, 5.41, 9.33], [1.39, 10.35, 4.07], [9.57, 1.72, 8.32], [10.78, 9.67, 9.58], [4.34, 0.53, 4.76], [12.87, 3.13, 3.15], [1.18, 0.57, 0.97], [13.22, 8.07, 1.37], [4.12, 6.33, 4.35], [11.96, 7.19, 5.88], [6.92, 7.87, 3.32], [7.65, 4.65, 9.46], [1.24, 5.89, 4.27], [5.83, 2.54, 10.47], [5.43, 14.06, 9.43], [4.42, 6.26, 7.18], [10.11, 10.67, 5.62], [10.04, 7.31, 8.03], [14.04, 7.48, 7.96], [1.73, 1.62, 5.63], [12.19, 0.27, 12.15], [13.56, 10.53, 13.87], [8.38, 6.81, 5.71], [0.16, 12.15, 5.97], [7.26, 1.1, 2.83], [7.8, 11.72, 7.01], [0.51, 13.34, 12.98], [1.53, 3.19, 3.16], [5.33, 4.01, 13.22], [2.71, 12.45, 7.44], [5.81, 8.82, 6.9]], "Se": [[13.24, 9.37, 3.62], [13.99, 8.97, 11.81], [13.23, 4.38, 13.73], [1.66, 2.13, 12.66], [4.15, 12.92, 1.48], [9.96, 2.93, 5.3], [1.54, 7.58, 1.39], [10.84, 7.41, 12.87], [1.96, 8.64, 5.98], [7.48, 12.08, 3.13], [8.92, 1.14, 10.82], [5.8, 1.28, 6.9], [7.21, 3.76, 3.25], [0.94, 13.91, 4.08], [3.08, 9.94, 13.18], [9.97, 9.67, 1.5], [2.63, 8.4, 9.49], [4.33, 13.54, 12.1], [0.94, 5.03, 6.81], [11.24, 11.31, 12.89], [2.37, 6.13, 12.23], [4.3, 2.13, 0.55], [13.13, 10.23, 8.0], [0.03, 3.64, 9.94], [11.22, 1.23, 0.15], [4.81, 9.36, 2.75], [12.46, 12.63, 2.26], [3.61, 3.4, 9.32], [6.78, 6.78, 12.79], [1.59, 12.05, 10.12], [6.82, 10.81, 13.79], [5.32, 10.78, 10.09], [9.55, 3.91, 12.38], [13.23, 14.05, 8.86], [4.25, 12.25, 5.26], [8.41, 9.22, 10.9], [4.48, 5.54, 1.17], [10.43, 5.26, 1.83]]}}, "density": {"method": "The volume that VASP's r²SCAN+rVV10 gave after the learned potential's quench.", "known_error": "It was about 4% under the measured density in 32 chalcogenide glasses and films.", "g_per_cm3": 5.31}, "thermal_conductivity": {"method": "Calculated by the harmonic theory of Allen and Feldman, in r²SCAN+rVV10 without spin, by our plane-wave PAW DFT code. That relaxed the cell's atoms again at its volume, to 0.003 eV/Å, and found its force constants by perturbation theory, at 300 eV and Γ. They were interpolated to 4×4×4 wavevectors. The long-ranged forces of the Born charges are left out in this cell, where the filled and empty levels at that k-point, which may be a defect's, lie within 0.5 eV, and the levels there are smeared by 0.05 eV. A mode's diffusivity sums its couplings to the others by the heat flux, and we gave that sum's delta function a Gaussian's standard deviation of 0.37 meV, which is four spacings of the lower half of the modes. The modes have Bose–Einstein statistics, and the structure is frozen at every temperature. Anharmonicity, the long free paths of sound waves, any electrons' heat and a film's interfaces are left out.", "known_error": "It usually reads low, and it failed its check on changes. For about 35 chalcogenide glasses and films at room temperature, it gave a median of about 0.75 of the measured value, and 0.6 to 1.15 for eight in ten. Most bulk selenides read about 0.7, as did Ge₂Sb₂Te₅, the best-measured film, while one laboratory's films and two Te-rich glasses mostly read high. It followed the changes among bulk Ge–Ga–Se glasses, but among like tellurides it did worse than assuming none. Other temperatures are unchecked, and many such glasses soften or crystallise below 600 K.", "at_300_k_w_per_m_k": 0.156, "along_x_y_and_z_at_300_k_w_per_m_k": [0.157, 0.155, 0.157], "by_temperature_w_per_m_k": {"100 K": 0.145, "150 K": 0.151, "200 K": 0.154, "250 K": 0.155, "300 K": 0.156, "400 K": 0.157, "500 K": 0.157, "600 K": 0.157}}, "run_times": ["r²SCAN+rVV10 relaxation, perturbation theory and Allen–Feldman sums in our DFT code (98 atoms): 860 s on 16 vCPUs (AMD EPYC)."]}